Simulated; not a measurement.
{"title": "an adsorbed MoF taking F from the terrace, and leaving as MoF₂, on Mo(110) with 1 F on the cell's terrace", "sort": "a metal adatom's uptake of a ligand, and its desorption", "process": "chemical etching, by neutral molecules or atoms in a vacuum, with no ions, light or solvent", "equation": "*MoF + *F → MoF₂(g)", "notation": "A star marks an atom or group that is bound to the metal, and (g) one molecule in the gas. The adatom is written with every ligand that touches it, whether or not that also touches the terrace.", "surface": "Mo(110), with one Mo adatom as *MoF, and 1 further F on the terrace in each cell (0.9 per nm²). A learned potential relaxed 240 arrangements, and DFT 3 of the lowest that have just those ligands on the adatom, a further F near it and a whole terrace. The lowest that kept those ligands and the terrace in DFT began the search for paths. But the energies count from a form that r²SCAN+rVV10 puts about 0.09 eV lower. It came from a later check, which compared the minima that DFT had already met with any new ones that a learned potential proposed and DFT relaxed, with the further F at any distance. Another may be lower still.", "series": [{"series": "A metal's adatom takes a ligand from the terrace and desorbs (the element that it takes: F; the atoms of that element that it already has: 1; its other ligands, which are O atoms: 0; the atoms of that element on the cell's terrace: 1)", "what_changes": "the metal and its face", "here": "Mo on Mo(110)"}, {"series": "A metal's adatom takes a ligand from the terrace and desorbs (the metal and its face: Mo on Mo(110); the atoms of that element that it already has: 1; its other ligands, which are O atoms: 0; the atoms of that element on the cell's terrace: 1)", "what_changes": "the element that it takes", "here": "F"}, {"series": "A metal's adatom takes a ligand from the terrace and desorbs (the metal and its face: Mo on Mo(110); the element that it takes: F; its other ligands, which are O atoms: 0; the atoms of that element on the cell's terrace: 1)", "what_changes": "the atoms of that element that it already has", "here": 1}, {"series": "A metal's adatom takes a ligand from the terrace and desorbs (the metal and its face: Mo on Mo(110); the element that it takes: F; the atoms of that element that it already has: 1; the atoms of that element on the cell's terrace: 1)", "what_changes": "its other ligands, which are O atoms", "here": 0}, {"series": "A metal's adatom takes a ligand from the terrace and desorbs (the metal and its face: Mo on Mo(110); the element that it takes: F; the atoms of that element that it already has: 1; its other ligands, which are O atoms: 0)", "what_changes": "the atoms of that element on the cell's terrace", "here": 1}], "method": {"slab": "The slab was cut from the bulk crystal, with 4 atomic layers. The lowest 2 are held at the bulk's places. For this record DFT relaxed all but the 32 held atoms of the slab's 67 (Mo₆₅F₂), in a periodic cell of 10.89 by 10.89 Å at 109° (1.12 nm²) that is 22.5 Å high.", "dft": "Plane-wave PAW DFT, with a cutoff of 570 eV (around which the plane waves fade out), a 3×3 mesh of k-points centred on Γ, Gaussian smearing of 0.2 eV and a dipole correction. Each gas is one molecule in a box, at the same cutoff. Structures were converged on r²SCAN+rVV10's own forces, to 0.03 eV/Å unless a doubt says otherwise, by our optimiser, in which a learned potential only chooses the next point. Each energy is then a single point with a search for lower electronic states, magnetic ones included. The values in rev-vdW-DF2 and RPBE are such single points on r²SCAN+rVV10's structures, and not those methods' own minima or saddles. RPBE has no dispersion term, so can put a state that dispersion binds, as it does a large adsorbed molecule, far too high.", "search": "Paths were searched with the potential PET-MAD (PET-MAD-S 1.6, learned from r²SCAN without spin), with D3(BJ) added. From 2 choices of reacting atoms it relaxed 123 poses with the bonds half made, tried to climb from 18 of them to saddles, and drove the bonds from 10 other starts, and found 12 paths, repeats included. The choices were of these sorts: with F pulled along the terrace; with F pulled off the terrace. 5 of the lowest paths were then tried in DFT. The record gives the lowest, preferring those without side reactions. Each saddle has a negative curvature in DFT, and was followed down on both sides. A lower path, or another reaction altogether, may exist. Beside those counts, a second search from 40 new starts, with another learned potential, offered DFT one further path. A further search with the first potential set a terrace's F down all around the group, and pulled it in from 4 places where it came to rest. That gave no path, or none that looked clearly better, for DFT to follow. The path leaves out a move of over 1 Å on the terrace. So a learned potential tried 262 hops, turns and uptakes, in search of a whole route, with any minima that the terrace's symmetry or an exchange of like atoms relates taken as one. DFT sized 3 routes, by a few steps of relaxation at new minima, and across the proposed modes of new saddles.", "zero_point_terms": "They are harmonic, from the vibrations of 9 atoms at and around the reacting bonds, with all the others held.", "warnings": "The optimiser's points go through the program's interface for dynamics, which can warn of a trajectory's energy whenever the search jumps to an unrelated structure. A real change of electronic state at a given structure shows against its single point, and is then listed as a doubt."}, "known_errors": ["This sort of step hasn't been checked against measurements. In a related check of 14 measured bonds of H, O, Cl and I atoms to metals, r²SCAN+rVV10 overbound by a mean 12% (28% in the four with a halogen), where RPBE erred by 5%.", "In 25 such steps whose site and path were searched again, from other seeds and harder, the barrier moved by a mean 0.09 eV (16%). It fell by 0.1 to 0.2 eV in four, and rose by 0.1 to 0.5 eV in six. ", "Energies are electronic ones, extrapolated to no smearing, with no zero-point, thermal or entropy terms and no spin–orbit coupling. They hold for this slab and coverage, and the slab's size wasn't varied for this case.", "The adatom stands for one that a step edge, an ion or earlier etching has supplied, and the cost of making it isn't included. Real metals often etch through a thicker reacted layer, or as dimers and trimers, which weren't calculated."], "doubts": ["The leaving molecule has an open shell, for which semilocal DFT without spin–orbit coupling is less sure. That bears only on the energies to the gas."], "reacting_bonds": {"mechanism_searched": "The adatom binds one more F, which may also stay bound to the terrace. The path ends at the adsorbed MoF₂, if that has a minimum, and the desorption is then given only as an energy.", "bonds_to_form": ["Mo65–F67"], "bonds_free_to_break_or_stay": ["Mo57–F67", "Mo58–F67"]}, "outcome": "One saddle was found on the path. The step's largest rise is from the surface before the step to the products apart. The barrier counts from before a move of 5.3 Å to the path's start, whose own saddle wasn't located. At the path's end the new ligand is on 2 terrace atoms.", "values": [{"quantity": "barrier", "definition": "The energy of the saddle less that of the surface before the step. The path itself starts 0.29 eV above the latter, and no saddle between those two was converged.", "eV": {"r²SCAN+rVV10": 0.76, "rev-vdW-DF2": 0.71, "RPBE": 0.72}, "agreement": "The slab's 2 methods with dispersion span 0.05 eV, or 7% of r²SCAN+rVV10's value.", "zero_point_term_to_add_eV": {"r²SCAN+rVV10": -0.02}}, {"quantity": "reverse barrier", "definition": "The energy of the saddle less that of the path's end.", "eV": {"r²SCAN+rVV10": 0.24, "rev-vdW-DF2": 0.24, "RPBE": 0.2}, "agreement": "The slab's 2 methods with dispersion span 0.00 eV, or 0% of r²SCAN+rVV10's value.", "zero_point_term_to_add_eV": {"r²SCAN+rVV10": -0.02}}, {"quantity": "largest rise", "definition": "Each method's own largest rise from one state to a later one, between the reactants and the products, among the states that it calculated. In r²SCAN+rVV10 it's from the surface before the step to the products apart.", "eV": {"r²SCAN+rVV10": 5.03, "rev-vdW-DF2": 5.26, "RPBE": 4.13}, "agreement": "The slab's 2 methods with dispersion span 0.23 eV, or 5% of r²SCAN+rVV10's value.", "zero_point_term_to_add_eV": {"r²SCAN+rVV10": -0.04}}, {"quantity": "reaction energy", "definition": "The energy of the products apart less that of the surface before the step. It's negative where the step releases energy. The surface after was relaxed from this path's end, and may not be in its lowest form.", "eV": {"r²SCAN+rVV10": 5.03, "rev-vdW-DF2": 5.26, "RPBE": 4.13}, "agreement": "The slab's 2 methods with dispersion agree on the sign, and span 0.23 eV, or 5% of r²SCAN+rVV10's value. RPBE, without dispersion, has the same sign as r²SCAN+rVV10.", "zero_point_term_to_add_eV": {"r²SCAN+rVV10": -0.04}}, {"quantity": "reaction energy before anything leaves", "definition": "The energy of the path's end less that of the surface before the step. The path's end may not be the adsorbed product's lowest form.", "eV": {"r²SCAN+rVV10": 0.52, "rev-vdW-DF2": 0.47, "RPBE": 0.52}, "agreement": "The slab's 2 methods with dispersion agree on the sign, and span 0.05 eV, or 10% of r²SCAN+rVV10's value. RPBE, without dispersion, has the same sign as r²SCAN+rVV10.", "zero_point_term_to_add_eV": {"r²SCAN+rVV10": 0.0}}, {"quantity": "desorption energy of what leaves", "definition": "The energy of the products apart less that of the path's end. It includes the surface's relaxation afterwards, and no barrier to it was searched for. The path's end may not be the adsorbed product's lowest form.", "eV": {"r²SCAN+rVV10": 4.51, "rev-vdW-DF2": 4.79, "RPBE": 3.61}, "agreement": "The slab's 2 methods with dispersion agree on the sign, and span 0.28 eV, or 6% of r²SCAN+rVV10's value. RPBE, without dispersion, has the same sign as r²SCAN+rVV10.", "zero_point_term_to_add_eV": {"r²SCAN+rVV10": -0.05}}, {"quantity": "reaction energy to the lowest adsorbed product found", "definition": "The energy of the lowest adsorbed product of a separate search, to which no path was calculated, less that of the surface before the step. In it the adatom is on 4 terrace atoms, and has F at 1.99 Å (on 1 terrace atom) and F at 1.99 Å (on 1 terrace atom).", "eV": {"r²SCAN+rVV10": -0.16, "rev-vdW-DF2": -0.22, "RPBE": -0.07}, "agreement": "The slab's 2 methods with dispersion agree on the sign, and span 0.06 eV, or 38% of r²SCAN+rVV10's value. RPBE, without dispersion, has the same sign as r²SCAN+rVV10."}, {"quantity": "desorption energy from the lowest adsorbed product found", "definition": "The energy of the products apart less that of this adsorbed product. No barrier to it was searched for.", "eV": {"r²SCAN+rVV10": 5.2, "rev-vdW-DF2": 5.48, "RPBE": 4.21}, "agreement": "The slab's 2 methods with dispersion agree on the sign, and span 0.28 eV, or 5% of r²SCAN+rVV10's value. RPBE, without dispersion, has the same sign as r²SCAN+rVV10."}], "rate_constants": {"about": "log₁₀ of rates in s⁻¹ over one saddle at one site, by harmonic transition-state theory. Each takes its method's energies, and r²SCAN+rVV10's quantum vibrations of the atoms that the zero-point terms cover, with those under 50 cm⁻¹ raised to that. The spread is that of the methods with dispersion. It isn't the whole error, since tunnelling, other paths, anharmonic motion and the other atoms' entropy are left out. None is given where a barrier is too low for the theory, or from a molecule that the method binds by under 3kT. They haven't been checked against measurements, and aren't rates of growth or etching.", "tables": [{"of": "From the surface before the step over the saddle. The products lie above this saddle, so the whole step can be far slower.", "rates": [{"celsius": 25, "log10_per_second": {"r²SCAN+rVV10": 0.1, "rev-vdW-DF2": 1.1, "RPBE": 0.9}, "spread_in_decades": 1.0}, {"celsius": 250, "log10_per_second": {"r²SCAN+rVV10": 5.7, "rev-vdW-DF2": 6.2, "RPBE": 6.1}, "spread_in_decades": 0.5}, {"celsius": 600, "log10_per_second": {"r²SCAN+rVV10": 8.6, "rev-vdW-DF2": 9.0, "RPBE": 8.9}, "spread_in_decades": 0.4}]}, {"of": "Backwards from the path's end over the saddle.", "rates": [{"celsius": 25, "log10_per_second": {"r²SCAN+rVV10": 9.0, "rev-vdW-DF2": 9.1, "RPBE": 9.7}, "spread_in_decades": 0.1}, {"celsius": 250, "log10_per_second": {"r²SCAN+rVV10": 10.7, "rev-vdW-DF2": 10.8, "RPBE": 11.2}, "spread_in_decades": 0.1}, {"celsius": 600, "log10_per_second": {"r²SCAN+rVV10": 11.7, "rev-vdW-DF2": 11.7, "RPBE": 11.9}, "spread_in_decades": 0.0}]}]}, "states": {"about": "All of these are r²SCAN+rVV10's, unless a key names another method. An atom's number is its place in the cell, and a bonded neighbour is any atom within about 1.3 times the sum of the covalent radii, which at a saddle can be a mere contact. Energies count from the surface before the step, with any arriving gas far away. An imaginary wavenumber is from DFT's curvature along a direction that the optimiser's model gave, so its size is a lower limit. Atoms' moments are Hirshfeld's. Where a molecule has no bound empty level, its LUMO is a state of its box. A d band's centre is taken from 10 eV below the Fermi level to 5 eV above. The dipole is the whole cell's, and is positive where its positive end is on top.", "in_order": [{"state": "the surface before the step", "is": "a minimum", "energy_eV": 0.0, "lengths_Å": {"Mo65–F67": 5.26, "Mo57–F67": 4.51, "Mo58–F67": 2.27}, "bonded_neighbours_Å": {"Mo57": "10 Mo at 2.61 to 3.17", "Mo58": "F67 2.27, 10 Mo at 2.61 to 3.15", "Mo65": "F66 1.88, Mo61 2.47, Mo50 2.47, Mo62 2.75, Mo49 2.75", "F67": "Mo59 2.13, Mo63 2.27, Mo58 2.27"}, "bader_charges_e": {"Mo57": -0.05, "Mo58": 0.13, "Mo65": 0.55, "F67": -0.74}, "work_function_eV": 5.3, "d_band_centres_from_the_fermi_level_eV": {"Mo57": -0.33, "Mo58": -0.38, "Mo65": 0.13}, "dipole_e_Å": -0.29}, {"state": "the path's start", "is": "a minimum", "energy_eV": 0.29, "lengths_Å": {"Mo65–F67": 3.55, "Mo57–F67": 2.35, "Mo58–F67": 4.62}, "other_bonds_since_the_reactants": "Mo56–F67, Mo57–Mo65, Mo58–Mo65 and Mo60–F67 formed, and Mo49–Mo65, Mo50–Mo65, Mo59–F67 and Mo63–F67 parted"}, {"state": "the saddle", "is": "a saddle", "energy_eV": 0.76, "lengths_Å": {"Mo65–F67": 2.34, "Mo57–F67": 2.19, "Mo58–F67": 4.2}, "angles_deg": {"Mo57–F67–Mo65": 67, "Mo58–F67–Mo65": 35}, "imaginary_wavenumber_per_cm": 83, "bonded_neighbours_Å": {"Mo57": "F67 2.19, 11 Mo at 2.49 to 3.27", "Mo58": "11 Mo at 2.66 to 3.21", "Mo65": "F66 1.89, F67 2.34, Mo62 2.48, Mo57 2.49, Mo58 2.66, Mo61 2.97", "F67": "Mo57 2.19, Mo60 2.32, Mo65 2.34"}, "bader_charges_e": {"Mo57": 0.14, "Mo58": 0.08, "Mo65": 0.73, "F67": -0.75}, "work_function_eV": 5.25, "dipole_e_Å": -0.26, "other_bonds_since_the_reactants": "Mo60–F67 formed, and Mo49–Mo65, Mo50–Mo65, Mo59–F67, Mo61–Mo65 and Mo63–F67 parted"}, {"state": "the path's end", "is": "a minimum", "energy_eV": 0.52, "lengths_Å": {"Mo65–F67": 2.07, "Mo57–F67": 2.29, "Mo58–F67": 3.93}, "bonded_neighbours_Å": {"Mo57": "F67 2.29, 11 Mo at 2.67 to 3.24", "Mo58": "11 Mo at 2.57 to 3.16", "Mo65": "F66 1.88, F67 2.07, Mo62 2.40, Mo58 2.57, Mo57 2.74, Mo61 3.33", "F67": "Mo65 2.07, Mo57 2.29, Mo61 2.32"}, "bader_charges_e": {"Mo57": 0.12, "Mo58": 0.12, "Mo65": 0.81, "F67": -0.75}, "work_function_eV": 4.94, "dipole_e_Å": -0.06, "other_bonds_since_the_reactants": "Mo57–Mo65, Mo58–Mo65 and Mo61–F67 formed, and Mo49–Mo65, Mo50–Mo65, Mo59–F67, Mo61–Mo65 and Mo63–F67 parted"}, {"state": "the surface after the step", "is": "a minimum", "bonded_neighbours_Å": {"Mo57": "10 Mo at 2.65 to 3.14", "Mo58": "10 Mo at 2.65 to 3.14"}, "bader_charges_e": {"Mo57": -0.07, "Mo58": -0.07}, "work_function_eV": 4.74, "dipole_e_Å": 0.08}, {"state": "the leaving gas", "is": "a molecule of MoF₂", "lengths_Å": {"Mo65–F67": 1.87}, "bonded_neighbours_Å": {"Mo65": "F67 1.87, F66 1.87", "F67": "Mo65 1.87"}, "bader_charges_e": {"Mo65": 1.32, "F67": -0.66}, "moments_muB": {"molecule": 4.0, "Mo65": 3.8}, "homo_lumo_gap_eV": {"r²SCAN+rVV10": 1.69}}]}, "structures": {"about": "Positions in Å of the reacting groups and the atoms that hold them, with the vacuum along +z. The minima and saddles are r²SCAN+rVV10's. The slab is periodic in its plane, so two bonded atoms may be printed a cell apart.", "the path's start": "Mo56 -3.69 2.59 12.60; Mo57 -1.83 5.13 12.67; Mo58 -2.67 7.66 12.71; Mo60 -0.83 2.49 12.62; Mo61 0.86 5.19 12.69; Mo62 0.04 7.76 12.57; Mo65 -0.91 6.55 14.46; F66 -0.92 6.63 16.34; F67 -2.19 3.27 14.06", "the saddle": "Mo56 -3.66 2.53 12.54; Mo57 -1.91 5.08 12.57; Mo58 -2.66 7.66 12.72; Mo60 -0.85 2.57 12.67; Mo61 0.93 5.22 12.62; Mo62 0.02 7.72 12.62; Mo65 -1.05 6.46 14.46; F66 -1.25 6.98 16.27; F67 -1.11 4.12 14.37", "the path's end": "Mo56 -3.64 2.56 12.58; Mo57 -1.87 5.15 12.64; Mo58 -2.74 7.70 12.67; Mo60 -0.90 2.52 12.56; Mo61 0.93 5.10 12.67; Mo62 0.06 7.76 12.56; Mo65 -1.10 6.99 14.52; F66 -1.49 8.19 15.90; F67 -0.52 5.00 14.48"}, "run_times": ["search for an adatom's site with the learned potential PET-MAD and D3(BJ), 2 runs (67 atoms): 648 to 1,119 s each on 16 vCPUs (AMD EPYC).", "r²SCAN+rVV10 relaxation, with the learned potential PET-MAD choosing the steps, 9 runs (64 to 67 atoms): 157 to 1,097 s each on 16 vCPUs (AMD EPYC, AMD EPYC 9755, Intel Xeon).", "r²SCAN+rVV10 single point, with a search for lower electronic states, 12 runs (64 to 67 atoms): 694 to 1,563 s each on 16 vCPUs (AMD EPYC, AMD EPYC 9755, Intel Xeon, Intel Xeon 6975P-C, Intel Xeon Platinum 8488C).", "r²SCAN+rVV10 relaxations of a molecule in the DFT code, from several shapes and spins (3 atoms): 1,550 s on 8 vCPUs (AMD EPYC).", "search for the step's paths with the learned potential PET-MAD and D3(BJ) (67 atoms): 1,190 s on 16 vCPUs (AMD EPYC).", "starts for a second search with the learned potential PET-MAD and D3(BJ) (67 atoms): 175 s on 8 vCPUs (Intel Xeon).", "searches for saddles and their ends with a learned potential, and not DFT, 6 runs (67 atoms): 24 to 83 s each on one shared H100.", "single points on a second search's paths with the learned potential PET-MAD and D3(BJ) (67 atoms): 29 s on 4 vCPUs (AMD EPYC).", "r²SCAN+rVV10 search for saddles and their ends in the DFT code, with the learned potential PET-MAD choosing the steps (67 atoms): 15,285 s on 16 vCPUs (AMD EPYC).", "r²SCAN+rVV10 relaxation of a molecule in the DFT code, with the learned potential PET-MAD choosing the steps, 3 runs (3 atoms): 242 to 463 s each on 8 vCPUs (AMD EPYC 9755, Intel Xeon).", "r²SCAN+rVV10 single point of a molecule in the DFT code, with a search for lower electronic states, 2 runs (3 atoms): 78 to 156 s each on 8 vCPUs (AMD EPYC 9755, Intel Xeon).", "rev-vdW-DF2 single point of a molecule in the DFT code, with a search for lower electronic states (3 atoms): 65 s on 8 vCPUs (AMD EPYC 9755).", "RPBE single point of a molecule in the DFT code, with a search for lower electronic states (3 atoms): 55 s on 8 vCPUs (Intel Xeon).", "rev-vdW-DF2 single point, with a search for lower electronic states, 2 runs (67 atoms): 321 to 572 s each on 16 vCPUs (AMD EPYC, AMD EPYC 9755).", "RPBE single point, with a search for lower electronic states, 2 runs (67 atoms): 377 to 579 s each on 16 vCPUs (AMD EPYC 9755, Intel Xeon).", "rev-vdW-DF2 single points on 3 structures in the DFT code, with a search for lower electronic states (67 atoms): 1,047 s on 16 vCPUs (AMD EPYC).", "RPBE single points on 3 structures in the DFT code, with a search for lower electronic states (67 atoms): 1,956 s on 16 vCPUs (AMD EPYC 9755).", "r²SCAN+rVV10 force constants by finite differences in the DFT code, 4 runs (64 to 67 atoms): 1,260 to 3,516 s each on 16 vCPUs (AMD EPYC, AMD EPYC 9755, Intel Xeon).", "r²SCAN+rVV10 force constants by finite differences in the DFT code (3 atoms): 227 s on 8 vCPUs (AMD EPYC 9755).", "search for paths from an adatom's other sides with the learned potential PET-MAD and D3(BJ) (67 atoms): 994 s on 16 vCPUs (Intel Xeon).", "relaxations with a learned potential, and not DFT (67 atoms): 1 s on one shared H100.", "r²SCAN+rVV10 rough relaxation of a proposed saddle across its mode in the DFT code, with the learned potential PET-MAD choosing the steps, 5 runs (67 atoms): 174 to 460 s each on 16 vCPUs (AMD EPYC 9755, Intel Xeon 6975P-C).", "r²SCAN+rVV10 rough relaxation of a proposed minimum in the DFT code, with the learned potential PET-MAD choosing the steps, 2 runs (67 atoms): 193 to 219 s each on 16 vCPUs (AMD EPYC 9755, Intel Xeon 6975P-C)."]}